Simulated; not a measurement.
{"material": "amorphous As₃₈Ge₁₃Se₄₉", "family": "selector and phase-change alloys", "design": {"base": "Se", "second": "As", "second_percent": 38, "third": "Ge", "third_percent": 13, "fourth": null, "fourth_percent": 0}, "nominal_atomic_percent": {"As": 38.0, "Ge": 13.0, "Se": 49.0}, "method": "One cell of this glass, which learned potentials quenched from the melt and DFT then relaxed. One cell's values scatter about the glass's. The melts were cooled under a load, which was chosen to bring six trial glasses near their measured densities. So fast a quench leaves more disorder than a real glass has, and the composition may really crystallise or unmix. VASP then calculated the cells in r²SCAN+rVV10 at one k-point, without spin. A cell counts as relaxed if no force is over 0.15 eV/Å. A learned potential proposes how the ions follow a strain or a field, and directions in which it slides are pinned. That can leave one cell's modulus a fifth too high. The moduli are Voigt's averages, an upper bound. Neighbours are counted within 0.4 Å of the sum of their covalent radii but not across four-membered rings, and their means are over the atoms. The mean bond length averages each kind of bond's median. The formation energy is from the elements' crystals and molecules, whose runs had their own cutoff and k-meshes, with no correction. The electrons' responses are plain r²SCAN's. The spectrum is of independent electrons on a finer mesh, with the empty bands raised by HSE06's shift. Tauc's line is fitted where α is 100,000 to 400,000 per cm. The index is at 1550 nm, from that spectrum alone. The index leaves out the defects' absorption, below the Tauc gap or under 0.25 eV in r²SCAN. A nearly gapless cell's index can be a fifth from the others'.", "check_against_measurements": {"summary": "Against measurements on chalcogenide films and glasses, this method's mean error, and its root-mean-square error in a change, were: density 3% low and 4% (32 cases, and 1 with no value); Young's modulus 14% low and 20% (32 cases); index 7% high and 11% (18 cases); dielectric constant κ 4% high and 24% (8 cases, and 2 with no value); Tauc gap 22% low and 29% (27 cases). Over amorphous materials of all sorts, they were 1% high and 2% for 50 bond lengths, and 1% high and 13% for 53 coordination numbers. Between like materials the Tauc gap did no better than predicting no change. There were too few cases to judge dielectric constant κ. No formation energy or thermal conductivity was compared.", "properties": {"density": {"bar": "met", "least_change_taken_as_resolved": "10%"}, "Young's modulus": {"bar": "missed, with an error in a change of 20%, against a bar of 13% and 44% for predicting no change", "least_change_taken_as_resolved": "22%"}, "refractive index": {"bar": "missed, with an error in a change of 11%, against a bar of 3.5% and 22% for predicting no change", "least_change_taken_as_resolved": "13%"}, "mean bond length": {"bar": "missed, with an error in a change of 2.7% among films, against a bar of 2% and 22% for predicting no change", "least_change_taken_as_resolved": "4%"}, "mean coordination number": {"bar": "missed, with an error in a change of 13% (15% among films), against a bar of 10% and 69% for predicting no change", "least_change_taken_as_resolved": "17%"}}, "failed": {"Tauc gap, between like materials": "an error in a change of 29%, against a bar of 9% and 24% for predicting no change"}}, "atoms_in_the_cell": {"As": 38, "Ge": 13, "Se": 49}, "density_g_per_cm3": 4.462, "youngs_modulus_gpa": 17.922, "mean_coordination": 2.64, "mean_bond_length_angstrom": 2.432, "formation_energy_ev_per_atom": -0.066, "bulk_modulus_gpa": 14.779, "shear_modulus_gpa": 6.904, "failures": [], "structure_from_the_learned_potential": {"cubic_cell_side_angstrom": 14.137, "positions_angstrom": {"As": [[4.376, 13.559, 4.257], [3.439, 11.53, 0.935], [10.73, 12.871, 9.524], [14.104, 9.451, 0.592], [12.246, 1.456, 7.303], [8.512, 6.136, 13.695], [2.178, 3.415, 0.855], [5.233, 12.109, 7.239], [4.482, 5.731, 6.538], [5.689, 7.392, 12.532], [6.967, 13.795, 1.126], [7.463, 2.455, 5.721], [9.431, 8.104, 12.463], [1.543, 13.218, 6.136], [0.742, 3.297, 9.502], [10.851, 6.288, 11.48], [5.798, 5.112, 4.554], [4.933, 2.51, 12.3], [1.104, 12.699, 9.907], [1.18, 0.912, 12.04], [3.958, 7.843, 10.796], [4.213, 13.694, 8.896], [8.935, 13.431, 12.302], [11.098, 7.847, 2.248], [5.769, 1.681, 1.915], [6.709, 1.583, 10.742], [11.401, 3.742, 7.841], [13.205, 4.798, 6.519], [0.003, 2.515, 6.038], [2.955, 5.639, 11.379], [12.676, 2.406, 3.984], [7.947, 4.922, 5.808], [10.557, 9.068, 9.077], [3.458, 11.69, 5.633], [5.376, 12.238, 2.372], [6.468, 3.19, 0.034], [8.704, 13.938, 2.918], [11.023, 5.759, 13.89]], "Ge": [[1.7, 0.085, 1.225], [10.118, 9.688, 5.454], [2.661, 8.03, 5.06], [7.798, 2.067, 3.3], [0.542, 9.232, 11.362], [1.19, 9.896, 7.896], [8.512, 10.339, 8.398], [10.09, 2.42, 0.805], [10.787, 10.286, 1.989], [2.425, 6.057, 2.568], [8.307, 6.254, 9.363], [7.24, 9.41, 1.158], [7.482, 7.995, 10.953]], "Se": [[13.95, 0.453, 13.972], [5.81, 9.729, 13.437], [12.576, 3.984, 9.903], [6.687, 9.951, 9.863], [10.479, 7.538, 4.514], [8.414, 2.103, 13.284], [9.167, 4.622, 10.832], [4.525, 8.17, 6.482], [13.497, 8.147, 2.503], [4.093, 4.747, 1.538], [10.069, 0.728, 10.725], [0.569, 5.155, 1.425], [10.022, 11.463, 11.342], [0.086, 8.296, 9.236], [5.103, 2.928, 5.34], [10.883, 11.422, 4.069], [6.369, 13.551, 5.561], [0.678, 9.176, 5.674], [8.82, 12.67, 8.039], [1.991, 1.89, 2.732], [13.664, 0.398, 10.366], [5.164, 4.643, 11.16], [1.664, 12.209, 2.483], [13.305, 8.041, 12.88], [3.558, 13.658, 13.926], [3.163, 10.566, 8.82], [2.076, 5.296, 9.159], [2.712, 9.227, 12.322], [2.58, 0.691, 7.495], [7.869, 7.19, 1.706], [12.092, 4.712, 4.38], [5.465, 1.577, 8.689], [2.19, 5.617, 4.972], [11.831, 3.47, 13.782], [6.311, 10.243, 3.229], [3.084, 8.335, 2.715], [9.262, 3.799, 2.521], [10.676, 0.261, 1.582], [8.963, 10.939, 0.604], [13.839, 11.452, 11.394], [6.781, 4.996, 7.955], [7.888, 9.585, 6.224], [0.959, 3.294, 11.908], [10.096, 6.964, 7.96], [14.131, 12.117, 7.751], [11.024, 1.141, 5.238], [11.674, 10.018, 7.224], [12.495, 11.238, 0.664], [6.627, 13.419, 11.386]]}}, "structure_relaxed_by_dft": {"cubic_cell_side_angstrom": 14.18, "positions_angstrom": {"As": [[4.368, 13.676, 4.284], [3.444, 11.728, 0.902], [10.749, 12.836, 9.557], [14.161, 9.481, 0.603], [12.121, 1.393, 7.266], [8.609, 6.152, 13.837], [2.393, 3.443, 0.637], [5.213, 12.181, 7.309], [4.661, 6.282, 6.821], [5.759, 7.461, 12.675], [6.894, 13.959, 1.054], [7.428, 2.49, 5.774], [9.457, 8.125, 12.581], [1.575, 13.345, 6.118], [0.784, 3.331, 9.447], [11.042, 6.388, 11.683], [5.859, 5.335, 4.889], [4.927, 2.512, 12.405], [1.073, 12.727, 9.881], [1.013, 0.852, 12.01], [4.007, 7.841, 10.909], [4.18, 13.77, 8.951], [8.96, 13.447, 12.31], [11.074, 7.939, 2.19], [5.608, 1.727, 2.003], [6.727, 1.579, 10.85], [11.367, 3.698, 7.733], [13.208, 4.694, 6.331], [14.102, 2.346, 6.027], [3.047, 5.592, 11.502], [12.735, 2.156, 3.928], [8.048, 4.91, 6.029], [10.571, 9.012, 9.157], [3.455, 11.78, 5.663], [5.359, 12.374, 2.377], [6.347, 3.263, 0.181], [8.612, 14.018, 2.892], [11.149, 5.801, 14.1]], "Ge": [[1.552, 0.187, 1.24], [10.288, 9.627, 5.477], [2.754, 8.064, 4.876], [7.684, 2.123, 3.342], [0.598, 9.252, 11.355], [1.298, 9.9, 7.835], [8.56, 10.231, 8.365], [10.017, 2.472, 0.857], [10.826, 10.389, 2.039], [1.91, 5.852, 2.631], [8.436, 6.006, 9.569], [7.235, 9.511, 1.173], [7.562, 7.84, 10.997]], "Se": [[13.845, 0.474, 13.967], [5.95, 9.832, 13.382], [12.668, 4.12, 9.706], [6.674, 9.631, 9.676], [10.63, 7.491, 4.474], [8.247, 1.946, 13.547], [9.481, 4.577, 11.144], [4.732, 8.585, 6.034], [13.486, 8.155, 2.457], [4.036, 4.763, 1.715], [10.073, 0.689, 10.696], [0.826, 5.211, 0.472], [10.0, 11.444, 11.394], [0.194, 8.305, 9.217], [5.077, 3.115, 5.5], [10.992, 11.453, 4.157], [6.321, 13.7, 5.649], [0.827, 9.314, 5.596], [8.855, 12.577, 8.055], [1.748, 2.026, 2.672], [13.652, 0.37, 10.23], [5.267, 4.618, 11.273], [1.636, 12.296, 2.445], [13.388, 8.077, 12.901], [3.466, 13.911, 14.011], [3.239, 10.558, 8.826], [2.179, 5.322, 9.279], [2.742, 9.257, 12.39], [2.593, 0.751, 7.516], [7.783, 7.291, 1.745], [12.569, 4.561, 4.0], [5.479, 1.587, 8.795], [2.562, 5.798, 5.624], [11.799, 3.462, 13.895], [6.175, 10.305, 3.187], [2.762, 8.256, 2.54], [9.143, 3.852, 2.547], [10.622, 0.323, 1.683], [8.971, 11.067, 0.687], [13.876, 11.449, 11.373], [7.092, 4.583, 8.257], [8.036, 9.522, 6.162], [0.906, 3.253, 11.848], [10.111, 6.884, 8.106], [0.048, 12.107, 7.703], [10.817, 1.295, 5.243], [11.806, 9.822, 7.314], [12.514, 11.252, 0.622], [6.65, 13.428, 11.403]]}}, "run_times": ["melt and quench on a learned NEP in LAMMPS, and an anneal on PET-MAD-S 1.6, 6 runs (100 atoms): 916 to 1,405 s each on 4 vCPUs (AMD EPYC).", "r²SCAN+rVV10 relaxation in VASP, 6 runs (100 atoms): 507 to 1,297 s each on 16 vCPUs (AMD EPYC).", "r²SCAN response to a field in VASP, 4 runs (100 atoms): 1,779 to 2,927 s each on 16 vCPUs (AMD EPYC).", "r²SCAN+rVV10 force constants in VASP, 4 runs (100 atoms): 443 to 632 s each on 16 vCPUs (AMD EPYC, Intel Xeon).", "r²SCAN+rVV10 elastic constants in VASP, 6 runs (100 atoms): 729 to 986 s each on 16 vCPUs (AMD EPYC, Intel Xeon).", "HSE06 levels in VASP, 4 runs (100 atoms): 182 to 375 s each on 16 vCPUs (AMD EPYC).", "r²SCAN optical spectrum in VASP, 4 runs (100 atoms): 361 to 539 s each on 16 vCPUs (AMD EPYC, Intel Xeon)."]}